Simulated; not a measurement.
{"formula": "MnRuIrSn", "space_group": "F-43m", "property": "Mössbauer parameters", "of": {"nucleus": "99Ru"}, "method": {"name": "r²SCAN", "program": "dft", "known_error": "In our tests its isomer shifts missed 11 measured ones by 0.06 mm/s on average, of a range of 1.9."}, "notes": ["The parameters are for atoms at rest. Velocities are for the γ ray of 89.4 keV. The coupling is eQVzz, for the excited level's tabulated quadrupole moment Q of +231 mb (Stone, IAEA, INDC(NDS)-0833, 2021).", "The hyperfine field rests on the calculated magnetic order, leaves out its orbital and dipolar parts, which can be as large, and isn't given as a value. In our tests on two oxides, with parallel spins, it was 0.9 and 2.9 times the measured one.", "The isomer shift is against Ru metal, from the density at the nucleus by a straight line that is fitted to the measured shifts of 11 sites. Four of those are complex ions, which we calculated in salts of our own choice. We haven't compared this nucleus's calculated couplings with measured ones.", "Spin–orbit coupling is left out, which can move the gradients at and beside Ir and Sn. In our tests it moved some heavy elements' by next to nothing, and Bi's in Bi₂Se₃ by over half.", "The gradients are those of the magnetic state, whose order, uneven filling of the orbitals or slight distortion can give a site a gradient or an asymmetry that the structure's symmetry forbids.", "The remaining notes are on the crystal's structure and ground state.", "r²SCAN can give a metal moments that are too large, or that the real one lacks, and can choose the wrong order."], "caution": "The crystal's structure or ground state is in some doubt; see the notes after the results.", "values": {"sites": {"Ru": {"isomer_shift_mm_per_s": -0.67, "quadrupole_coupling_mm_per_s": 0.07, "Vzz_1e21_V_per_m2": 0.85, "asymmetry": 0, "Vzz_axis": "along ⟨111⟩ (along its bonds to Mn and Sn)", "contact_hyperfine_field_T": null}}}, "structure": {"cell": {"a": 6.249}, "sites": [["Mn", "4a", 0, 0, 0], ["Ru", "4c", 0.25, 0.25, 0.25], ["Ir", "4d", 0.75, 0.75, 0.75], ["Sn", "4b", 0.5, 0.5, 0.5]], "relaxed_in": "r²SCAN", "starting_structure": "a calculated one from the Alexandria database"}, "ground_state": {"method": "r²SCAN", "program": "dft", "energy_above_hull_meV_per_atom": 14, "magnetic_order": "antiferromagnetic"}, "notes_on_the_results": {"notes": ["At Ru the calculation gives a contact hyperfine field of size 5.4 T.", "By Löwdin's projections, Ru's d orbitals hold 7.67 electrons, and dxy + dx²−y² − (dxz + dyz)/2 − dz² is +0.02, with z along the axis of Vzz. These counts move charge from anions to cations, so they compare only between sites with like neighbours, and to about 0.03 electron. A positive imbalance makes Vzz more positive, but uneven p orbitals, which aren't counted, often outweigh it.", "The structure's symmetry would allow no gradient at Ru, but the magnetic order, or a distortion too slight to be shown, breaks that symmetry.", "The remaining notes are on the crystal's structure and ground state.", "In its magnetic order, a distortion shifts atoms by up to 0.01 Å, which is averaged out in the structure that is given."]}, "run_times": {"this_property": ["r²SCAN single point with electric field gradients, 2 runs (8 atoms, spin-polarised): 63 s (1,728 k-points) and 2.5 min (4,000 k-points) on 16 vCPUs (Intel Xeon).", "r²SCAN single point (8 atoms, 1,728 k-points, spin-polarised): 95 s on 16 vCPUs (Intel Xeon).", "Together these used 82 vCPU-minutes."]}}